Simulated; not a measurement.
{"material": "amorphous Tm₀.₈Ta₀.₂O₁.₇ on monolayer MoS₂", "family": "amorphous insulators on monolayer channels", "design": {"channel": "MoS2", "host": "Tm", "guest": "Ta", "share": 0.2, "nitrogen": 0}, "what": "one periodic stack of partly crystallised Tm₀.₈Ta₀.₂O₁.₇ and monolayer MoS₂, with two interfaces", "formula": "Mo12Ta8Tm32H8O72S24", "method": "A stack is periodic, with one perfect trigonal prismatic sheet of 12 formula units between the two faces of a film of the insulator. The film was melted and quenched alone by the learned potential PET-MAD, with every mass set to 25 u, and four hydrogens on each face, which extra anions balance (two H₂O in an oxide). Restraints kept it within 21 Å, the anions apart, and each hydrogen on an anion near its face. That potential, with D3's dispersion, laid the sheet on the film and set the stack's height. Then r²SCAN+rVV10 relaxed its atoms for up to about eight steps at Γ, and r²SCAN at one other k-point lined up the sheet and the film's middle by the potentials at their atoms. The insulator's edges are medians over 6 cells of the glass alone, which PET-MAD quenched and r²SCAN relaxed. They are from PBE0 with 1/ε∞ of exact exchange, in one snapshot of PET-MAD's zero-point and 300 K vibrations. The sheet is cut from the 2H crystal, as r²SCAN+rVV10 relaxes that. Its edges are the free sheet's in HSE06, each moved as spin–orbit coupling moves r²SCAN's. The code is our DFT code, but for the crystal, the spin–orbit shifts and the glass's ε∞, which are VASP's.", "check_against_measurements": {"summary": "This method failed its check, against 20 barriers for holes by photoemission on MoS₂ and WS₂ of one or more layers. A change of insulator was 1.31 eV off (root mean square), where 0.5 was allowed and predicting no change gives 1.28. The values were 1.0 eV off, and the worst, one each of TiO₂ and ZnO, 2.5 eV. Three changes of channel on silica were 0.95 eV off, against 0.57. Six conduction edges by internal photoemission were from 0.4 eV too low to 1.4 eV too high. These figures are from before hydrogen was tethered to the anions in the melt. The channel's gap, which the barrier for electrons subtracts, is unchecked, as are the density, the permittivity and the bonds.", "properties": {}}, "known_limit": "Where our DFT code holds a lanthanide's 4f shell in the core, it uses pslibrary's PAW files with an added f projector. That projector was set by agreement with VASP, so a repeat in VASP isn't wholly independent.", "caveats": ["The barriers rest on the dipoles of the film's faces, which the potential and the assumed amount of hydrogen set, and the standard errors leave that out. The potential feels no long-range field, and nothing keeps a film unpolarised. So a stack's barriers are for the film's middle, between faces whose own can differ by 2 eV. An insulator that is grown on a sheet may meet it quite differently, and its screening of the sheet's gap isn't included.", "A stack has a gap if r²SCAN gives it over 0.3 eV at its one k-point. The others are averaged in, and the mean is unsound if they are the majority.", "The learned potential treated Tm as Lu. DFT has Tm with its 4f shell in the core, so the edges leave out any 4f levels.", "By our own rule, a cell is partly crystallised if its cations' strongest Bragg peak is over half a perfect crystal's. Glassy ones have 0.15 to 0.4 of it, and some lie between.", "The hybrid's gaps of these glasses can miss those of real films by about 2 eV either way. Silica's is 9.9 eV against a measured 8.9 (Afanas'ev and Stesmans, 2000).", "The quick quench leaves defects in some films, such as molecules of water, or silicon with under four anions."], "this_stack": {"electron_barrier_ev": 2.89, "hole_barrier_ev": 0.87, "r2scan_gap_at_one_k_point_ev": 1.565}, "mean_of_all_stacks": {"electron_barrier_ev": 3.018, "hole_barrier_ev": 0.741, "percent_with_a_gap": 100.0}, "partly_crystallised": true, "strongest_bragg_peak_of_the_cations": 0.556, "closest_pair_across_without_hydrogen": {"atoms": "S–O", "angstrom": 2.88}, "hydrogens_on_no_anion": 0, "oxygens_with_two_or_more_hydrogens": 0, "quench_ps": 15.0, "structure_from_learned_potential": {"lattice_angstrom": [[11.0, 0.0, 0.0], [-5.5, 9.526, 0.0], [0.0, 0.0, 23.614]], "sites_fractional": [["Mo", 0.1754, 0.6772, 0.0561], ["S", 0.8419, 0.3437, 0.9906], ["S", 0.8433, 0.3432, 0.1224], ["Mo", 0.3417, 0.0096, 0.0562], ["S", 0.0091, 0.6762, 0.9902], ["S", 0.0105, 0.6788, 0.1222], ["Mo", 0.177, 0.1768, 0.055], ["S", 0.8403, 0.8416, 0.9897], ["S", 0.843, 0.8428, 0.1213], ["Mo", 0.3416, 0.5104, 0.0567], ["S", 0.0086, 0.1769, 0.9897], ["S", 0.0125, 0.1801, 0.12], ["Mo", 0.508, 0.8446, 0.0571], ["S", 0.1762, 0.5111, 0.9901], ["S", 0.1747, 0.5108, 0.122], ["Mo", 0.5084, 0.3418, 0.0571], ["S", 0.1762, 0.0095, 0.9896], ["S", 0.1748, 0.0103, 0.1213], ["Mo", 0.6748, 0.6767, 0.0568], ["S", 0.3451, 0.3458, 0.9903], ["S", 0.3413, 0.3428, 0.122], ["Mo", 0.8415, 0.0097, 0.0556], ["S", 0.5073, 0.6791, 0.9921], ["S", 0.5085, 0.6776, 0.1229], ["Mo", 0.6758, 0.1772, 0.0565], ["S", 0.3425, 0.8437, 0.9905], ["S", 0.3408, 0.8438, 0.1224], ["Mo", 0.845, 0.5101, 0.0572], ["S", 0.509, 0.1765, 0.9909], ["S", 0.5081, 0.1755, 0.1226], ["Mo", 0.0093, 0.8431, 0.0554], ["S", 0.6773, 0.5079, 0.9932], ["S", 0.676, 0.5099, 0.1227], ["Mo", 0.009, 0.3449, 0.0556], ["S", 0.6742, 0.01, 0.9904], ["S", 0.6754, 0.0111, 0.1221], ["Tm", 0.0533, 0.8186, 0.3207], ["O", 0.8698, 0.0298, 0.2276], ["O", 0.4793, 0.7032, 0.6881], ["O", 0.3773, 0.8482, 0.47], ["O", 0.5793, 0.051, 0.391], ["O", 0.9648, 0.0669, 0.7142], ["O", 0.2926, 0.5886, 0.8227], ["O", 0.8286, 0.7595, 0.328], ["Tm", 0.2882, 0.2766, 0.4424], ["O", 0.6491, 0.7067, 0.4265], ["Tm", 0.9625, 0.2202, 0.4043], ["O", 0.3263, 0.5116, 0.4468], ["Tm", 0.9402, 0.8919, 0.6614], ["O", 0.8627, 0.0318, 0.345], ["O", 0.4408, 0.1639, 0.7065], ["Tm", 0.7269, 0.879, 0.2842], ["O", 0.6101, 0.996, 0.6977], ["O", 0.5352, 0.0016, 0.8118], ["Tm", 0.6288, 0.5709, 0.3589], ["Tm", 0.7524, 0.1255, 0.7694], ["Ta", 0.719, 0.2849, 0.5203], ["O", 0.7587, 0.6186, 0.7864], ["Tm", 0.2966, 0.1406, 0.3273], ["O", 0.395, 0.8717, 0.613], ["O", 0.9933, 0.3017, 0.5824], ["Ta", 0.3238, 0.7612, 0.5446], ["O", 0.4599, 0.2875, 0.8534], ["O", 0.7534, 0.4743, 0.3821], ["O", 0.0852, 0.2537, 0.4769], ["O", 0.1582, 0.0644, 0.5011], ["O", 0.9489, 0.8766, 0.5649], ["Tm", 0.8655, 0.8739, 0.4091], ["O", 0.992, 0.5985, 0.8144], ["O", 0.3989, 0.1545, 0.5872], ["O", 0.254, 0.8838, 0.8031], ["Ta", 0.9724, 0.1969, 0.6577], ["O", 0.1454, 0.3478, 0.6896], ["O", 0.2898, 0.9284, 0.313], ["Tm", 0.1721, 0.4379, 0.5244], ["O", 0.5456, 0.8135, 0.5356], ["O", 0.2115, 0.1181, 0.7743], ["O", 0.8724, 0.4904, 0.5273], ["O", 0.5824, 0.9541, 0.2698], ["Tm", 0.2447, 0.6254, 0.405], ["O", 0.1269, 0.1426, 0.6102], ["O", 0.2038, 0.8633, 0.5425], ["O", 0.843, 0.2464, 0.6797], ["O", 0.9819, 0.881, 0.8428], ["O", 0.3535, 0.5998, 0.5653], ["Tm", 0.4272, 0.7721, 0.7697], ["Tm", 0.619, 0.8613, 0.6316], ["Tm", 0.101, 0.4881, 0.7794], ["O", 0.162, 0.6128, 0.4935], ["Tm", 0.5825, 0.2611, 0.3978], ["O", 0.7291, 0.7578, 0.6593], ["Tm", 0.9132, 0.4458, 0.6239], ["Tm", 0.9698, 0.0843, 0.535], ["O", 0.2774, 0.2778, 0.2599], ["O", 0.6957, 0.4686, 0.6905], ["Tm", 0.0531, 0.1516, 0.2804], ["O", 0.6413, 0.0946, 0.5408], ["O", 0.5903, 0.603, 0.8888], ["O", 0.5577, 0.655, 0.2902], ["O", 0.2377, 0.6592, 0.72], ["Tm", 0.1428, 0.7422, 0.6665], ["Tm", 0.6148, 0.9668, 0.4692], ["O", 0.1482, 0.5987, 0.6064], ["O", 0.353, 0.112, 0.4156], ["O", 0.8442, 0.0257, 0.6135], ["O", 0.9696, 0.2706, 0.7909], ["O", 0.1859, 0.2911, 0.8645], ["O", 0.1085, 0.7163, 0.3899], ["Tm", 0.3984, 0.4688, 0.8393], ["O", 0.9399, 0.662, 0.6177], ["O", 0.1473, 0.2233, 0.3653], ["O", 0.9651, 0.5183, 0.7095], ["O", 0.4116, 0.766, 0.3511], ["Tm", 0.7445, 0.7777, 0.8392], ["Tm", 0.401, 0.1176, 0.794], ["O", 0.7996, 0.273, 0.4502], ["Tm", 0.5868, 0.59, 0.7156], ["Ta", 0.8755, 0.6832, 0.5455], ["O", 0.5182, 0.1775, 0.3085], ["O", 0.077, 0.9447, 0.3881], ["O", 0.9362, 0.7324, 0.4695], ["Tm", 0.0302, 0.1166, 0.8105], ["O", 0.1086, 0.0049, 0.2763], ["O", 0.1674, 0.9438, 0.6477], ["O", 0.6874, 0.3127, 0.601], ["Ta", 0.2101, 0.0317, 0.5758], ["Tm", 0.5223, 0.3859, 0.5837], ["O", 0.7145, 0.3078, 0.7835], ["O", 0.6802, 0.5953, 0.5466], ["O", 0.8006, 0.9881, 0.8196], ["Tm", 0.9356, 0.5325, 0.4302], ["Tm", 0.2963, 0.547, 0.6545], ["O", 0.5791, 0.3057, 0.4912], ["Tm", 0.1967, 0.9057, 0.4481], ["Tm", 0.2946, 0.2484, 0.7004], ["Ta", 0.4674, 0.9468, 0.3274], ["O", 0.4595, 0.3626, 0.3764], ["Tm", 0.5111, 0.6106, 0.498], ["Ta", 0.0608, 0.7927, 0.802], ["O", 0.8306, 0.013, 0.464], ["O", 0.0093, 0.7901, 0.7274], ["O", 0.4047, 0.4144, 0.7562], ["Ta", 0.801, 0.4866, 0.7533], ["Tm", 0.5369, 0.1054, 0.6449], ["O", 0.4265, 0.439, 0.6462], ["O", 0.045, 0.4391, 0.3898], ["O", 0.3846, 0.3856, 0.5226], ["O", 0.565, 0.6991, 0.7904], ["H", 0.8564, 0.0328, 0.1875], ["H", 0.4718, 0.6562, 0.297], ["H", 0.5646, 0.2152, 0.273], ["H", 0.335, 0.3777, 0.2652], ["H", 0.616, 0.5638, 0.9202], ["H", 0.5465, 0.9931, 0.8519], ["H", 0.1408, 0.3218, 0.8909], ["H", 0.5511, 0.3258, 0.8697]]}, "structure_after_r2scan": {"lattice_angstrom": [[11.0, 0.0, 0.0], [-5.5, 9.526, 0.0], [0.0, 0.0, 23.614]], "sites_fractional": [["Mo", 0.2244, 0.7366, 0.0575], ["S", 0.8918, 0.4038, 0.9916], ["S", 0.8909, 0.4031, 0.1242], ["Mo", 0.3904, 0.0701, 0.0573], ["S", 0.0579, 0.7356, 0.9911], ["S", 0.0586, 0.738, 0.1238], ["Mo", 0.2239, 0.2361, 0.0579], ["S", 0.8899, 0.9028, 0.9905], ["S", 0.892, 0.902, 0.1224], ["Mo", 0.3911, 0.5701, 0.058], ["S", 0.057, 0.2363, 0.992], ["S", 0.0567, 0.2351, 0.1242], ["Mo", 0.5564, 0.9033, 0.0579], ["S", 0.2242, 0.5691, 0.9916], ["S", 0.2244, 0.5702, 0.124], ["Mo", 0.5567, 0.4029, 0.0579], ["S", 0.2245, 0.0709, 0.9907], ["S", 0.2235, 0.069, 0.1236], ["Mo", 0.7239, 0.7368, 0.0573], ["S", 0.3894, 0.4028, 0.992], ["S", 0.3904, 0.403, 0.1242], ["Mo", 0.8903, 0.0691, 0.0573], ["S", 0.5567, 0.7381, 0.9919], ["S", 0.5583, 0.7376, 0.1243], ["Mo", 0.724, 0.238, 0.0574], ["S", 0.3906, 0.9033, 0.9912], ["S", 0.3899, 0.9036, 0.1238], ["Mo", 0.8922, 0.57, 0.0582], ["S", 0.5574, 0.2373, 0.9913], ["S", 0.5566, 0.2364, 0.1239], ["Mo", 0.058, 0.9031, 0.0565], ["S", 0.7265, 0.5696, 0.9928], ["S", 0.7242, 0.5704, 0.1239], ["Mo", 0.0574, 0.4029, 0.0581], ["S", 0.7232, 0.0702, 0.9913], ["S", 0.7231, 0.071, 0.1225], ["Tm", 0.0433, 0.8013, 0.3166], ["O", 0.8542, 0.0165, 0.226], ["O", 0.4619, 0.6701, 0.6817], ["O", 0.3713, 0.8518, 0.4714], ["O", 0.5965, 0.0636, 0.3928], ["O", 0.9389, 0.0469, 0.716], ["O", 0.2821, 0.57, 0.8187], ["O", 0.8145, 0.7431, 0.3299], ["Tm", 0.2688, 0.2675, 0.4423], ["O", 0.6348, 0.7148, 0.4296], ["Tm", 0.9511, 0.2098, 0.4044], ["O", 0.3266, 0.5015, 0.4364], ["Tm", 0.9271, 0.8713, 0.6618], ["O", 0.8533, 0.0184, 0.3445], ["O", 0.4248, 0.1396, 0.7098], ["Tm", 0.7179, 0.8638, 0.2869], ["O", 0.5806, 0.9583, 0.7], ["O", 0.5136, 0.9784, 0.8107], ["Tm", 0.6062, 0.559, 0.3644], ["Tm", 0.7329, 0.105, 0.7719], ["Ta", 0.7316, 0.2419, 0.5272], ["O", 0.7412, 0.5935, 0.7876], ["Tm", 0.2823, 0.1241, 0.3295], ["O", 0.3705, 0.8411, 0.6134], ["O", 0.9221, 0.2687, 0.5804], ["Ta", 0.3124, 0.7477, 0.5401], ["O", 0.4458, 0.2733, 0.8554], ["O", 0.7312, 0.4657, 0.3901], ["O", 0.076, 0.253, 0.4815], ["O", 0.1398, 0.0499, 0.4995], ["O", 0.9445, 0.8672, 0.566], ["Tm", 0.8668, 0.8619, 0.41], ["O", 0.9757, 0.5771, 0.8163], ["O", 0.3764, 0.132, 0.59], ["O", 0.2349, 0.8674, 0.811], ["Ta", 0.9435, 0.1725, 0.6596], ["O", 0.1205, 0.3279, 0.6861], ["O", 0.2886, 0.9149, 0.3145], ["Tm", 0.0906, 0.4278, 0.5262], ["O", 0.5146, 0.7816, 0.5356], ["O", 0.1903, 0.0935, 0.7713], ["O", 0.8673, 0.4872, 0.5353], ["O", 0.5743, 0.9425, 0.2709], ["Tm", 0.2351, 0.6104, 0.3988], ["O", 0.1064, 0.1289, 0.6105], ["O", 0.1876, 0.8457, 0.5438], ["O", 0.8157, 0.2198, 0.6867], ["O", 0.9601, 0.859, 0.8437], ["O", 0.3052, 0.5587, 0.5547], ["Tm", 0.4216, 0.7533, 0.7617], ["Tm", 0.6042, 0.8371, 0.6295], ["Tm", 0.0902, 0.4667, 0.7759], ["O", 0.1491, 0.6172, 0.4843], ["Tm", 0.5638, 0.2504, 0.4055], ["O", 0.7156, 0.738, 0.6599], ["Tm", 0.8715, 0.4309, 0.6325], ["Tm", 0.95, 0.0688, 0.5341], ["O", 0.266, 0.2625, 0.2593], ["O", 0.6986, 0.4448, 0.6898], ["Tm", 0.0406, 0.1373, 0.2802], ["O", 0.6522, 0.0524, 0.5278], ["O", 0.5684, 0.5867, 0.8912], ["O", 0.5477, 0.6371, 0.2886], ["O", 0.2272, 0.6416, 0.7157], ["Tm", 0.1334, 0.7271, 0.6625], ["Tm", 0.5936, 0.9059, 0.4534], ["O", 0.1111, 0.5606, 0.6062], ["O", 0.3405, 0.0983, 0.4167], ["O", 0.8259, 0.0036, 0.6145], ["O", 0.9525, 0.2502, 0.7947], ["O", 0.1753, 0.2732, 0.863], ["O", 0.0972, 0.7033, 0.385], ["Tm", 0.3863, 0.4504, 0.8335], ["O", 0.9251, 0.6574, 0.6223], ["O", 0.1302, 0.2049, 0.3647], ["O", 0.9536, 0.4982, 0.7145], ["O", 0.4394, 0.7895, 0.368], ["Tm", 0.7237, 0.7546, 0.8369], ["Tm", 0.3783, 0.097, 0.7964], ["O", 0.8512, 0.3007, 0.4622], ["Tm", 0.5701, 0.5566, 0.7091], ["Ta", 0.8656, 0.6668, 0.5458], ["O", 0.5107, 0.1682, 0.3118], ["O", 0.0757, 0.9338, 0.3829], ["O", 0.9293, 0.725, 0.469], ["Tm", 0.013, 0.0938, 0.8099], ["O", 0.0952, 0.9891, 0.2731], ["O", 0.1565, 0.9345, 0.6493], ["O", 0.665, 0.2654, 0.6028], ["Ta", 0.1865, 0.012, 0.5744], ["Tm", 0.5235, 0.3573, 0.5765], ["O", 0.695, 0.2871, 0.7902], ["O", 0.6723, 0.5859, 0.5468], ["O", 0.7802, 0.9655, 0.8203], ["Tm", 0.9246, 0.5238, 0.4297], ["Tm", 0.2762, 0.519, 0.6472], ["O", 0.5933, 0.2702, 0.4965], ["Tm", 0.1852, 0.8895, 0.4474], ["Tm", 0.2758, 0.2171, 0.6933], ["Ta", 0.4739, 0.9549, 0.3303], ["O", 0.4415, 0.3461, 0.3743], ["Tm", 0.4837, 0.5807, 0.499], ["Ta", 0.0438, 0.7727, 0.804], ["O", 0.8267, 0.002, 0.4595], ["O", 0.0015, 0.7719, 0.7287], ["O", 0.3847, 0.3849, 0.7507], ["Ta", 0.7908, 0.4646, 0.759], ["Tm", 0.5068, 0.072, 0.6481], ["O", 0.4157, 0.4104, 0.6391], ["O", 0.0354, 0.4291, 0.3819], ["O", 0.4066, 0.3657, 0.5113], ["O", 0.5482, 0.6672, 0.7852], ["H", 0.8027, 0.0485, 0.2034], ["H", 0.4556, 0.6247, 0.2831], ["H", 0.558, 0.2147, 0.2775], ["H", 0.3297, 0.3606, 0.2661], ["H", 0.5969, 0.5338, 0.9146], ["H", 0.5075, 0.959, 0.8508], ["H", 0.1241, 0.3122, 0.8813], ["H", 0.5452, 0.3119, 0.8616]]}, "definitions": "The barrier for holes is the channel's valence edge less the insulator's, and that for electrons is the insulator's conduction edge less the channel's. By our own rule, the glass's valence edge passes over one filled level for every 20 anions, which in oxides usually puts it 0.2 to 0.7 eV under the highest, and with nitrogen can put it further. Its conduction edge passes over up to as many empty levels that are spread over fewer than ten atoms.", "run_times": ["r²SCAN and HSE06 on the channel in our DFT code, 2 runs (3 to 12 atoms): 8 to 30 s each on 16 vCPUs (AMD EPYC, Intel Xeon).", "melt, quench and vibrations of the glass with PET-MAD, 6 runs (97 atoms): 732 to 1,465 s each on 4 vCPUs (AMD EPYC, Intel Xeon).", "r²SCAN relaxation of the glass in our DFT code, 6 runs (97 atoms): 130 to 481 s each on 16 vCPUs (AMD EPYC, Intel Xeon).", "levels of the glass in our DFT code, once with HSE06 and twice with dielectric-dependent PBE0, 6 runs (97 atoms): 181 to 296 s each on 16 vCPUs (AMD EPYC).", "melt and quench of the film with PET-MAD, 16 runs (120 atoms): 711 to 1,988 s each on 4 vCPUs (AMD EPYC, Intel Xeon).", "relaxation of the sheet on the film with PET-MAD and D3, 16 runs (156 atoms): 234 to 1,237 s each on 4 vCPUs (AMD EPYC, Intel Xeon).", "r²SCAN+rVV10 relaxation of the stack in our DFT code, 16 runs (156 atoms): 74 to 177 s each on 16 vCPUs (AMD EPYC, Intel Xeon)."]}